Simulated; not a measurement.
{"material": "amorphous Al₀.₈Zr₀.₂O₁.₆ on 4H-SiC", "family": "amorphous insulators on GaN and silicon carbide", "design": {"channel": "4H-SiC", "host": "Al", "guest": "Zr", "share": 0.2, "nitrogen": 0}, "what": "one periodic stack of amorphous Al₀.₈Zr₀.₂O₁.₆ and 4H-SiC(0001), with two interfaces", "formula": "Al32Zr8C120H24O76Si120", "method": "Quenched from the melt with the learned potential PET-MAD, and partly relaxed in r²SCAN with the channel's inner planes held. The barriers use this stack's line-up, HSE06 edges for the channel, and dielectric-dependent PBE0 edges for the vibrating glass. The channel is two mirrored halves, whose backs are capped with hydrogen and face each other across a gap.", "check_against_measurements": {"summary": "Barriers for holes were compared with 18 photoemission values from three groups, mostly of simple oxides on GaN. A change of insulator within one group's values was 0.63 eV off, against 1.03 eV for predicting no change, but among the metal oxides alone it was hardly better than predicting no change. Barriers for electrons failed the same check (1.6 eV off, no better than no change), and oxynitrides, the interface's own dipole and the other properties are unchecked.", "properties": {"barrier for holes": {"bar": "missed, with an error in a change of 0.63 eV, where 0.5 was allowed and predicting no change gives 1.03", "least_change_taken_as_resolved": "0.65 eV"}}, "failed": {"barrier for electrons": "an error in a change of 1.63 eV, against a bar of 0.50 and 1.60 for predicting no change"}}, "caveats": ["The hybrid's gaps of these glasses can miss those of real films by about 2 eV either way. Silica's is 9.9 eV against a measured 8.9 (Afanas'ev and Stesmans, 2000), and MgO's barriers on GaN are 2.3 eV for holes and 0.1 for electrons, against a measured 1.2 and 2.8 (Supardan and colleagues, 2019)."], "caution": "Some of these results are doubtful; see the notes after them.", "against_photoemission": "This very pair wasn't compared. In the check's Al₂O₃ on 4H-SiC, the insulator's conduction edge over the channel's valence edge is 0.82 eV below one group's measured value, and the barrier for holes is 0.71 eV above one group's measured value. This design may miss by another amount.", "quench_ps": 13.8, "barriers_ev": {"electrons": 0.875, "holes": 2.906}, "r2scan_gap_at_one_k_point_ev": 3.078, "largest_force_left_ev_angstrom": 0.133, "structure_from_learned_potential": {"lattice_angstrom": [[9.228, 5.328, 0.0], [-9.228, 5.328, 0.0], [0.0, 0.0, 43.921]], "sites_fractional": [["Si", 0.9962, 0.5011, 0.6255], ["Si", 0.1689, 0.8383, 0.625], ["Si", 0.0026, 0.0007, 0.6244], ["Si", 0.1656, 0.3312, 0.6247], ["Si", 0.3357, 0.6675, 0.624], ["Si", 0.3363, 0.1682, 0.622], ["Si", 0.4981, 0.498, 0.6231], ["Si", 0.6679, 0.8329, 0.6254], ["Si", 0.4994, 0.0001, 0.6245], ["Si", 0.6651, 0.3342, 0.6214], ["Si", 0.8335, 0.667, 0.6238], ["Si", 0.8335, 0.1659, 0.6272], ["C", 0.167, 0.6685, 0.6114], ["C", 0.3344, 0.0004, 0.6092], ["C", 0.1674, 0.167, 0.6095], ["C", 0.3316, 0.4988, 0.6098], ["C", 0.5022, 0.8348, 0.6102], ["C", 0.4993, 0.3342, 0.6079], ["C", 0.6661, 0.6662, 0.6102], ["C", 0.8346, 0.0005, 0.6111], ["C", 0.6675, 0.166, 0.6106], ["C", 0.833, 0.5015, 0.6088], ["C", 0.0004, 0.8334, 0.6101], ["C", 0.9993, 0.3337, 0.6114], ["Si", 0.1665, 0.667, 0.5674], ["Si", 0.3334, 0.9997, 0.5664], ["Si", 0.1664, 0.1667, 0.5666], ["Si", 0.3326, 0.4996, 0.5667], ["Si", 0.5006, 0.8338, 0.567], ["Si", 0.4998, 0.3336, 0.5657], ["Si", 0.6666, 0.6668, 0.5668], ["Si", 0.8334, 0.0003, 0.5675], ["Si", 0.6671, 0.166, 0.5671], ["Si", 0.8336, 0.5006, 0.5663], ["Si", 0.0001, 0.8333, 0.5668], ["Si", 0.9995, 0.3331, 0.5676], ["C", 0.1667, 0.5, 0.5524], ["C", 0.3333, 0.8333, 0.5524], ["C", 0.1667, 1.0, 0.5524], ["C", 0.3333, 0.3333, 0.5524], ["C", 0.5, 0.6667, 0.5524], ["C", 0.5, 0.1667, 0.5524], ["C", 0.6667, 0.5, 0.5524], ["C", 0.8333, 0.8333, 0.5524], ["C", 0.6667, 1.0, 0.5524], ["C", 0.8333, 0.3333, 0.5524], ["C", 0.0, 0.6667, 0.5524], ["C", 0.0, 0.1667, 0.5524], ["Si", 0.1667, 0.5, 0.5093], ["Si", 0.3333, 0.8333, 0.5093], ["Si", 0.1667, 1.0, 0.5093], ["Si", 0.3333, 0.3333, 0.5093], ["Si", 0.5, 0.6667, 0.5093], ["Si", 0.5, 0.1667, 0.5093], ["Si", 0.6667, 0.5, 0.5093], ["Si", 0.8333, 0.8333, 0.5093], ["Si", 0.6667, 1.0, 0.5093], ["Si", 0.8333, 0.3333, 0.5093], ["Si", 0.0, 0.6667, 0.5093], ["Si", 0.0, 0.1667, 0.5093], ["C", 0.1667, 0.6667, 0.4949], ["C", 0.3333, 0.0, 0.4949], ["C", 0.1667, 0.1667, 0.4949], ["C", 0.3333, 0.5, 0.4949], ["C", 0.5, 0.8333, 0.4949], ["C", 0.5, 0.3333, 0.4949], ["C", 0.6667, 0.6667, 0.4949], ["C", 0.8333, 0.0, 0.4949], ["C", 0.6667, 0.1667, 0.4949], ["C", 0.8333, 0.5, 0.4949], ["C", 0.0, 0.8333, 0.4949], ["C", 0.0, 0.3333, 0.4949], ["Si", 0.1667, 0.6667, 0.4519], ["Si", 0.3333, 0.0, 0.4519], ["Si", 0.1667, 0.1667, 0.4519], ["Si", 0.3333, 0.5, 0.4519], ["Si", 0.5, 0.8333, 0.4519], ["Si", 0.5, 0.3333, 0.4519], ["Si", 0.6667, 0.6667, 0.4519], ["Si", 0.8333, 0.0, 0.4519], ["Si", 0.6667, 0.1667, 0.4519], ["Si", 0.8333, 0.5, 0.4519], ["Si", 0.0, 0.8333, 0.4519], ["Si", 0.0, 0.3333, 0.4519], ["C", 1.0, 0.5, 0.4377], ["C", 0.1667, 0.8333, 0.4377], ["C", 0.0, 0.0, 0.4377], ["C", 0.1667, 0.3333, 0.4377], ["C", 0.3333, 0.6667, 0.4377], ["C", 0.3333, 0.1667, 0.4377], ["C", 0.5, 0.5, 0.4377], ["C", 0.6667, 0.8333, 0.4377], ["C", 0.5, 1.0, 0.4377], ["C", 0.6667, 0.3333, 0.4377], ["C", 0.8333, 0.6667, 0.4377], ["C", 0.8333, 0.1667, 0.4377], ["Si", 1.0, 0.5, 0.3946], ["Si", 0.1667, 0.8333, 0.3946], ["Si", 0.0, 0.0, 0.3946], ["Si", 0.1667, 0.3333, 0.3946], ["Si", 0.3333, 0.6667, 0.3946], ["Si", 0.3333, 0.1667, 0.3946], ["Si", 0.5, 0.5, 0.3946], ["Si", 0.6667, 0.8333, 0.3946], ["Si", 0.5, 1.0, 0.3946], ["Si", 0.6667, 0.3333, 0.3946], ["Si", 0.8333, 0.6667, 0.3946], ["Si", 0.8333, 0.1667, 0.3946], ["C", 0.1667, 0.6667, 0.3803], ["C", 0.3333, 0.0, 0.3803], ["C", 0.1667, 0.1667, 0.3803], ["C", 0.3333, 0.5, 0.3803], ["C", 0.5, 0.8333, 0.3803], ["C", 0.5, 0.3333, 0.3803], ["C", 0.6667, 0.6667, 0.3803], ["C", 0.8333, 0.0, 0.3803], ["C", 0.6667, 0.1667, 0.3803], ["C", 0.8333, 0.5, 0.3803], ["C", 0.0, 0.8333, 0.3803], ["C", 0.0, 0.3333, 0.3803], ["H", 0.1667, 0.6667, 0.3559], ["H", 0.3333, 0.0, 0.3559], ["H", 0.1667, 0.1667, 0.3559], ["H", 0.3333, 0.5, 0.3559], ["H", 0.5, 0.8333, 0.3559], ["H", 0.5, 0.3333, 0.3559], ["H", 0.6667, 0.6667, 0.3559], ["H", 0.8333, 0.0, 0.3559], ["H", 0.6667, 0.1667, 0.3559], ["H", 0.8333, 0.5, 0.3559], ["H", 0.0, 0.8333, 0.3559], ["H", 0.0, 0.3333, 0.3559], ["Si", 0.0025, 0.5084, 0.9995], ["Si", 0.1693, 0.8333, 0.001], ["Si", 0.0079, 0.009, 0.9971], ["Si", 0.1727, 0.3351, 0.9979], ["Si", 0.3302, 0.6646, 0.0001], ["Si", 0.3354, 0.1683, 0.9994], ["Si", 0.5008, 0.5073, 0.9988], ["Si", 0.6692, 0.8361, 0.0012], ["Si", 0.4993, 0.0045, 0.0022], ["Si", 0.6695, 0.3373, 0.0001], ["Si", 0.8301, 0.6705, 0.999], ["Si", 0.8358, 0.1697, 1.0], ["C", 0.168, 0.6685, 0.0154], ["C", 0.3333, 0.0025, 0.0151], ["C", 0.1707, 0.1706, 0.014], ["C", 0.3339, 0.5013, 0.0143], ["C", 0.4996, 0.835, 0.0139], ["C", 0.5012, 0.3378, 0.0128], ["C", 0.6666, 0.6695, 0.0147], ["C", 0.8378, 0.003, 0.0139], ["C", 0.6683, 0.1697, 0.0149], ["C", 0.8348, 0.5053, 0.0141], ["C", 0.001, 0.8364, 0.0121], ["C", 0.0042, 0.3383, 0.012], ["Si", 0.1667, 0.6666, 0.0578], ["Si", 0.3331, 0.0006, 0.0578], ["Si", 0.1672, 0.1675, 0.0569], ["Si", 0.3332, 0.4996, 0.0571], ["Si", 0.4998, 0.8333, 0.0574], ["Si", 0.4999, 0.3343, 0.0566], ["Si", 0.6666, 0.6669, 0.0575], ["Si", 0.8348, 0.0006, 0.057], ["Si", 0.6671, 0.1673, 0.0576], ["Si", 0.8337, 0.5012, 0.0571], ["Si", 0.9998, 0.834, 0.0564], ["Si", 0.0012, 0.3343, 0.0564], ["C", 0.1667, 0.5, 0.0715], ["C", 0.3333, 0.8333, 0.0715], ["C", 0.1667, 1.0, 0.0715], ["C", 0.3333, 0.3333, 0.0715], ["C", 0.5, 0.6667, 0.0715], ["C", 0.5, 0.1667, 0.0715], ["C", 0.6667, 0.5, 0.0715], ["C", 0.8333, 0.8333, 0.0715], ["C", 0.6667, 1.0, 0.0715], ["C", 0.8333, 0.3333, 0.0715], ["C", 0.0, 0.6667, 0.0715], ["C", 0.0, 0.1667, 0.0715], ["Si", 0.1667, 0.5, 0.1147], ["Si", 0.3333, 0.8333, 0.1147], ["Si", 0.1667, 1.0, 0.1147], ["Si", 0.3333, 0.3333, 0.1147], ["Si", 0.5, 0.6667, 0.1147], ["Si", 0.5, 0.1667, 0.1147], ["Si", 0.6667, 0.5, 0.1147], ["Si", 0.8333, 0.8333, 0.1147], ["Si", 0.6667, 1.0, 0.1147], ["Si", 0.8333, 0.3333, 0.1147], ["Si", 0.0, 0.6667, 0.1147], ["Si", 0.0, 0.1667, 0.1147], ["C", 0.1667, 0.6667, 0.129], ["C", 0.3333, 0.0, 0.129], ["C", 0.1667, 0.1667, 0.129], ["C", 0.3333, 0.5, 0.129], ["C", 0.5, 0.8333, 0.129], ["C", 0.5, 0.3333, 0.129], ["C", 0.6667, 0.6667, 0.129], ["C", 0.8333, 0.0, 0.129], ["C", 0.6667, 0.1667, 0.129], ["C", 0.8333, 0.5, 0.129], ["C", 0.0, 0.8333, 0.129], ["C", 0.0, 0.3333, 0.129], ["Si", 0.1667, 0.6667, 0.172], ["Si", 0.3333, 0.0, 0.172], ["Si", 0.1667, 0.1667, 0.172], ["Si", 0.3333, 0.5, 0.172], ["Si", 0.5, 0.8333, 0.172], ["Si", 0.5, 0.3333, 0.172], ["Si", 0.6667, 0.6667, 0.172], ["Si", 0.8333, 0.0, 0.172], ["Si", 0.6667, 0.1667, 0.172], ["Si", 0.8333, 0.5, 0.172], ["Si", 0.0, 0.8333, 0.172], ["Si", 0.0, 0.3333, 0.172], ["C", 1.0, 0.5, 0.1862], ["C", 0.1667, 0.8333, 0.1862], ["C", 0.0, 0.0, 0.1862], ["C", 0.1667, 0.3333, 0.1862], ["C", 0.3333, 0.6667, 0.1862], ["C", 0.3333, 0.1667, 0.1862], ["C", 0.5, 0.5, 0.1862], ["C", 0.6667, 0.8333, 0.1862], ["C", 0.5, 1.0, 0.1862], ["C", 0.6667, 0.3333, 0.1862], ["C", 0.8333, 0.6667, 0.1862], ["C", 0.8333, 0.1667, 0.1862], ["Si", 1.0, 0.5, 0.2293], ["Si", 0.1667, 0.8333, 0.2293], ["Si", 0.0, 0.0, 0.2293], ["Si", 0.1667, 0.3333, 0.2293], ["Si", 0.3333, 0.6667, 0.2293], ["Si", 0.3333, 0.1667, 0.2293], ["Si", 0.5, 0.5, 0.2293], ["Si", 0.6667, 0.8333, 0.2293], ["Si", 0.5, 1.0, 0.2293], ["Si", 0.6667, 0.3333, 0.2293], ["Si", 0.8333, 0.6667, 0.2293], ["Si", 0.8333, 0.1667, 0.2293], ["C", 0.1667, 0.6667, 0.2437], ["C", 0.3333, 0.0, 0.2437], ["C", 0.1667, 0.1667, 0.2437], ["C", 0.3333, 0.5, 0.2437], ["C", 0.5, 0.8333, 0.2437], ["C", 0.5, 0.3333, 0.2437], ["C", 0.6667, 0.6667, 0.2437], ["C", 0.8333, 0.0, 0.2437], ["C", 0.6667, 0.1667, 0.2437], ["C", 0.8333, 0.5, 0.2437], ["C", 0.0, 0.8333, 0.2437], ["C", 0.0, 0.3333, 0.2437], ["H", 0.1667, 0.6667, 0.268], ["H", 0.3333, 0.0, 0.268], ["H", 0.1667, 0.1667, 0.268], ["H", 0.3333, 0.5, 0.268], ["H", 0.5, 0.8333, 0.268], ["H", 0.5, 0.3333, 0.268], ["H", 0.6667, 0.6667, 0.268], ["H", 0.8333, 0.0, 0.268], ["H", 0.6667, 0.1667, 0.268], ["H", 0.8333, 0.5, 0.268], ["H", 0.0, 0.8333, 0.268], ["H", 0.0, 0.3333, 0.268], ["O", 0.1705, 0.3205, 0.6624], ["O", 0.0458, 0.7262, 0.7157], ["O", 0.0976, 0.6129, 0.8489], ["Al", 0.4846, 0.8231, 0.9025], ["O", 0.5454, 0.5755, 0.8627], ["O", 0.8031, 0.6657, 0.9615], ["O", 0.4715, 0.1998, 0.7101], ["O", 0.4936, 0.6706, 0.916], ["Al", 0.1785, 0.1664, 0.9348], ["O", 0.3081, 0.0776, 0.8089], ["Al", 0.3288, 0.506, 0.9364], ["O", 0.6605, 0.9813, 0.9125], ["Al", 0.6577, 0.679, 0.9363], ["O", 0.8161, 0.1525, 0.9632], ["Al", 0.3448, 0.2223, 0.7367], ["O", 0.0086, 0.5412, 0.9625], ["Al", 0.3097, 0.1605, 0.8457], ["O", 0.0279, 0.6842, 0.9125], ["O", 0.6553, 0.5209, 0.9127], ["Al", 0.929, 0.9525, 0.7369], ["O", 0.6636, 0.8214, 0.6627], ["O", 0.8661, 0.2287, 0.7559], ["O", 0.1941, 0.8302, 0.9638], ["O", 0.6752, 0.4906, 0.7035], ["O", 0.1759, 0.8656, 0.6623], ["O", 0.3064, 0.6429, 0.963], ["Al", 0.2059, 0.4069, 0.8275], ["O", 0.9849, 0.129, 0.7156], ["O", 0.8924, 0.7139, 0.8588], ["O", 0.0235, 0.8928, 0.7646], ["O", 0.8009, 0.9443, 0.7634], ["O", 0.3294, 0.3555, 0.9122], ["Al", 0.9915, 0.6996, 0.7609], ["Al", 0.6648, 0.0269, 0.844], ["Al", 0.1354, 0.1637, 0.6873], ["O", 0.3799, 0.8636, 0.8073], ["O", 0.8649, 0.8215, 0.7086], ["O", 0.1666, 0.7036, 0.762], ["Al", 0.7154, 0.6406, 0.8446], ["O", 0.3448, 0.8475, 0.9176], ["Zr", 0.5125, 0.8491, 0.6955], ["O", 0.8286, 0.5317, 0.7581], ["O", 0.8317, 0.1587, 0.664], ["O", 0.8283, 0.0489, 0.8615], ["Al", 0.7092, 0.0596, 0.7635], ["Al", 0.4623, 0.05, 0.8016], ["O", 0.3606, 0.9143, 0.7124], ["Al", 0.1345, 0.0434, 0.7907], ["Zr", 0.2043, 0.6745, 0.8059], ["Al", 0.6531, 0.3266, 0.8453], ["O", 0.0086, 0.6817, 0.8031], ["O", 0.0683, 0.3222, 0.8563], ["Al", 0.0314, 0.8496, 0.6887], ["Al", 0.8132, 0.4592, 0.6828], ["O", 0.5437, 0.6638, 0.7068], ["O", 0.4915, 0.4835, 0.6608], ["Al", 0.9179, 0.5827, 0.8358], ["Zr", 0.0218, 0.8628, 0.8956], ["Al", 0.5068, 0.3421, 0.6823], ["Zr", 0.0285, 0.4552, 0.8822], ["O", 0.3314, 0.1469, 0.9619], ["Zr", 0.8188, 0.4946, 0.9343], ["Zr", 0.0763, 0.3047, 0.7555], ["Al", 0.0413, 0.1348, 0.8557], ["Al", 0.4912, 0.4305, 0.8908], ["O", 0.1875, 0.1833, 0.7626], ["O", 0.6856, 0.7644, 0.8228], ["O", 0.3559, 0.1768, 0.6596], ["O", 0.8392, 0.4012, 0.8531], ["O", 0.1803, 0.0348, 0.7066], ["O", 0.8614, 0.3679, 0.9101], ["O", 0.3365, 0.5926, 0.8294], ["O", 0.5818, 0.1375, 0.8357], ["O", 0.192, 0.5396, 0.9135], ["Al", 0.8289, 0.1736, 0.704], ["O", 0.0316, 0.0354, 0.9607], ["O", 0.837, 0.6707, 0.662], ["O", 0.6651, 0.8424, 0.9631], ["O", 0.1974, 0.335, 0.9603], ["O", 0.4901, 0.3275, 0.7608], ["O", 0.3182, 0.3186, 0.7066], ["O", 0.709, 0.4944, 0.8257], ["O", 0.3482, 0.6652, 0.6612], ["O", 0.1366, 0.436, 0.7933], ["O", 0.5005, 0.5364, 0.9618], ["O", 0.0234, 0.0061, 0.6618], ["Zr", 0.672, 0.3464, 0.7453], ["O", 0.7036, 0.0139, 0.8058], ["Al", 0.7032, 0.6788, 0.6902], ["Al", 0.6592, 0.004, 0.9514], ["O", 0.6564, 0.3454, 0.6585], ["O", 0.0248, 0.1103, 0.9014], ["O", 0.6733, 0.0141, 0.7208], ["O", 0.9718, 0.5023, 0.6619], ["O", 0.2411, 0.2677, 0.8328], ["Al", 0.3483, 0.0338, 0.6865], ["Al", 0.809, 0.9289, 0.8032], ["Al", 0.218, 0.7474, 0.7242], ["O", 0.5315, 0.8543, 0.862], ["O", 0.8162, 0.8297, 0.9093], ["O", 0.4836, 0.9917, 0.6621], ["O", 0.4826, 0.2879, 0.8645], ["O", 0.7953, 0.3221, 0.7084], ["O", 0.9927, 0.0405, 0.8145], ["Al", 0.1774, 0.6765, 0.9378], ["O", 0.3382, 0.6828, 0.7184], ["O", 0.582, 0.125, 0.7703], ["Zr", 0.3276, 0.5135, 0.6946], ["O", 0.2062, 0.0134, 0.9174], ["Al", 0.51, 0.6993, 0.8426], ["Al", 0.832, 0.001, 0.9008], ["Al", 0.325, 0.9836, 0.942], ["O", 0.6835, 0.346, 0.9633], ["O", 0.5002, 0.0083, 0.9635], ["O", 0.1385, 0.0249, 0.8609], ["O", 0.1442, 0.4272, 0.7215]]}, "structure_after_r2scan": {"lattice_angstrom": [[9.228, 5.328, 0.0], [-9.228, 5.328, 0.0], [0.0, 0.0, 43.921]], "sites_fractional": [["Si", 0.9932, 0.498, 0.6257], ["Si", 0.1668, 0.8359, 0.6248], ["Si", 0.0009, 0.9985, 0.6244], ["Si", 0.1633, 0.3285, 0.6245], ["Si", 0.3332, 0.6643, 0.6241], ["Si", 0.3342, 0.1655, 0.6217], ["Si", 0.496, 0.495, 0.6231], ["Si", 0.6655, 0.8301, 0.6255], ["Si", 0.497, 0.9973, 0.6244], ["Si", 0.6634, 0.3317, 0.6212], ["Si", 0.8327, 0.6668, 0.6238], ["Si", 0.8313, 0.163, 0.6268], ["C", 0.1647, 0.6658, 0.6117], ["C", 0.3325, 0.998, 0.6091], ["C", 0.1657, 0.1648, 0.6095], ["C", 0.3299, 0.4966, 0.6099], ["C", 0.5, 0.8321, 0.6103], ["C", 0.4978, 0.3319, 0.6078], ["C", 0.6644, 0.6639, 0.6103], ["C", 0.8328, 0.9978, 0.6111], ["C", 0.6657, 0.1638, 0.6105], ["C", 0.8312, 0.5001, 0.609], ["C", 0.9993, 0.832, 0.6098], ["C", 0.9974, 0.3318, 0.6114], ["Si", 0.1661, 0.6664, 0.5675], ["Si", 0.3331, 0.9992, 0.5664], ["Si", 0.1661, 0.1663, 0.5666], ["Si", 0.3324, 0.4992, 0.5668], ["Si", 0.5003, 0.8334, 0.5671], ["Si", 0.4995, 0.3333, 0.5657], ["Si", 0.6663, 0.6662, 0.5669], ["Si", 0.8332, 0.9997, 0.5675], ["Si", 0.6667, 0.1656, 0.567], ["Si", 0.8333, 0.5004, 0.5664], ["Si", 0.9999, 0.833, 0.5668], ["Si", 0.9993, 0.3329, 0.5676], ["C", 0.1667, 0.5, 0.5524], ["C", 0.3333, 0.8333, 0.5524], ["C", 0.1667, 1.0, 0.5524], ["C", 0.3333, 0.3333, 0.5524], ["C", 0.5, 0.6667, 0.5524], ["C", 0.5, 0.1667, 0.5524], ["C", 0.6667, 0.5, 0.5524], ["C", 0.8333, 0.8333, 0.5524], ["C", 0.6667, 1.0, 0.5524], ["C", 0.8333, 0.3333, 0.5524], ["C", 0.0, 0.6667, 0.5524], ["C", 0.0, 0.1667, 0.5524], ["Si", 0.1667, 0.5, 0.5093], ["Si", 0.3333, 0.8333, 0.5093], ["Si", 0.1667, 1.0, 0.5093], ["Si", 0.3333, 0.3333, 0.5093], ["Si", 0.5, 0.6667, 0.5093], ["Si", 0.5, 0.1667, 0.5093], ["Si", 0.6667, 0.5, 0.5093], ["Si", 0.8333, 0.8333, 0.5093], ["Si", 0.6667, 1.0, 0.5093], ["Si", 0.8333, 0.3333, 0.5093], ["Si", 0.0, 0.6667, 0.5093], ["Si", 0.0, 0.1667, 0.5093], ["C", 0.1667, 0.6667, 0.4949], ["C", 0.3333, 0.0, 0.4949], ["C", 0.1667, 0.1667, 0.4949], ["C", 0.3333, 0.5, 0.4949], ["C", 0.5, 0.8333, 0.4949], ["C", 0.5, 0.3333, 0.4949], ["C", 0.6667, 0.6667, 0.4949], ["C", 0.8333, 0.0, 0.4949], ["C", 0.6667, 0.1667, 0.4949], ["C", 0.8333, 0.5, 0.4949], ["C", 0.0, 0.8333, 0.4949], ["C", 0.0, 0.3333, 0.4949], ["Si", 0.1667, 0.6667, 0.4519], ["Si", 0.3333, 0.0, 0.4519], ["Si", 0.1667, 0.1667, 0.4519], ["Si", 0.3333, 0.5, 0.4519], ["Si", 0.5, 0.8333, 0.4519], ["Si", 0.5, 0.3333, 0.4519], ["Si", 0.6667, 0.6667, 0.4519], ["Si", 0.8333, 0.0, 0.4519], ["Si", 0.6667, 0.1667, 0.4519], ["Si", 0.8333, 0.5, 0.4519], ["Si", 0.0, 0.8333, 0.4519], ["Si", 0.0, 0.3333, 0.4519], ["C", 1.0, 0.5, 0.4377], ["C", 0.1667, 0.8333, 0.4377], ["C", 0.0, 0.0, 0.4377], ["C", 0.1667, 0.3333, 0.4377], ["C", 0.3333, 0.6667, 0.4377], ["C", 0.3333, 0.1667, 0.4377], ["C", 0.5, 0.5, 0.4377], ["C", 0.6667, 0.8333, 0.4377], ["C", 0.5, 1.0, 0.4377], ["C", 0.6667, 0.3333, 0.4377], ["C", 0.8333, 0.6667, 0.4377], ["C", 0.8333, 0.1667, 0.4377], ["Si", 1.0, 0.5, 0.3946], ["Si", 0.1667, 0.8333, 0.3946], ["Si", 0.0, 0.0, 0.3946], ["Si", 0.1667, 0.3333, 0.3946], ["Si", 0.3333, 0.6667, 0.3946], ["Si", 0.3333, 0.1667, 0.3946], ["Si", 0.5, 0.5, 0.3946], ["Si", 0.6667, 0.8333, 0.3946], ["Si", 0.5, 1.0, 0.3946], ["Si", 0.6667, 0.3333, 0.3946], ["Si", 0.8333, 0.6667, 0.3946], ["Si", 0.8333, 0.1667, 0.3946], ["C", 0.1667, 0.6667, 0.3803], ["C", 0.3333, 0.0, 0.3803], ["C", 0.1667, 0.1667, 0.3803], ["C", 0.3333, 0.5, 0.3803], ["C", 0.5, 0.8333, 0.3803], ["C", 0.5, 0.3333, 0.3803], ["C", 0.6667, 0.6667, 0.3803], ["C", 0.8333, 0.0, 0.3803], ["C", 0.6667, 0.1667, 0.3803], ["C", 0.8333, 0.5, 0.3803], ["C", 0.0, 0.8333, 0.3803], ["C", 0.0, 0.3333, 0.3803], ["H", 0.1667, 0.6667, 0.3559], ["H", 0.3333, 0.0, 0.3559], ["H", 0.1667, 0.1667, 0.3559], ["H", 0.3333, 0.5, 0.3559], ["H", 0.5, 0.8333, 0.3559], ["H", 0.5, 0.3333, 0.3559], ["H", 0.6667, 0.6667, 0.3559], ["H", 0.8333, 0.0, 0.3559], ["H", 0.6667, 0.1667, 0.3559], ["H", 0.8333, 0.5, 0.3559], ["H", 0.0, 0.8333, 0.3559], ["H", 0.0, 0.3333, 0.3559], ["Si", 0.0011, 0.5058, 0.9996], ["Si", 0.1683, 0.8311, 0.0012], ["Si", 0.0082, 0.0085, 0.9971], ["Si", 0.1727, 0.3337, 0.999], ["Si", 0.3285, 0.6622, 0.0002], ["Si", 0.3374, 0.1664, 0.0008], ["Si", 0.4999, 0.5054, 0.9992], ["Si", 0.6681, 0.8338, 0.0006], ["Si", 0.4998, 0.0021, 0.0013], ["Si", 0.67, 0.336, 1.0], ["Si", 0.829, 0.6685, 0.9987], ["Si", 0.833, 0.1662, 0.9992], ["C", 0.1668, 0.6664, 0.0155], ["C", 0.334, 0.9998, 0.0151], ["C", 0.1714, 0.169, 0.0144], ["C", 0.3336, 0.5003, 0.0147], ["C", 0.4989, 0.8329, 0.0135], ["C", 0.5021, 0.3369, 0.0131], ["C", 0.6662, 0.6683, 0.0146], ["C", 0.8371, 0.0012, 0.0135], ["C", 0.6674, 0.168, 0.0146], ["C", 0.8344, 0.504, 0.0142], ["C", 0.0005, 0.8353, 0.0119], ["C", 0.0023, 0.3352, 0.0117], ["Si", 0.1664, 0.6662, 0.0578], ["Si", 0.3335, 0.9999, 0.0578], ["Si", 0.1673, 0.167, 0.0571], ["Si", 0.3332, 0.4997, 0.0573], ["Si", 0.4996, 0.833, 0.0571], ["Si", 0.5002, 0.3344, 0.0568], ["Si", 0.6666, 0.6668, 0.0573], ["Si", 0.8345, 0.0001, 0.0567], ["Si", 0.6668, 0.1669, 0.0573], ["Si", 0.8336, 0.5011, 0.0571], ["Si", 0.9995, 0.8336, 0.0563], ["Si", 0.0005, 0.3336, 0.0563], ["C", 0.1667, 0.5, 0.0715], ["C", 0.3333, 0.8333, 0.0715], ["C", 0.1667, 1.0, 0.0715], ["C", 0.3333, 0.3333, 0.0715], ["C", 0.5, 0.6667, 0.0715], ["C", 0.5, 0.1667, 0.0715], ["C", 0.6667, 0.5, 0.0715], ["C", 0.8333, 0.8333, 0.0715], ["C", 0.6667, 1.0, 0.0715], ["C", 0.8333, 0.3333, 0.0715], ["C", 0.0, 0.6667, 0.0715], ["C", 0.0, 0.1667, 0.0715], ["Si", 0.1667, 0.5, 0.1147], ["Si", 0.3333, 0.8333, 0.1147], ["Si", 0.1667, 1.0, 0.1147], ["Si", 0.3333, 0.3333, 0.1147], ["Si", 0.5, 0.6667, 0.1147], ["Si", 0.5, 0.1667, 0.1147], ["Si", 0.6667, 0.5, 0.1147], ["Si", 0.8333, 0.8333, 0.1147], ["Si", 0.6667, 1.0, 0.1147], ["Si", 0.8333, 0.3333, 0.1147], ["Si", 0.0, 0.6667, 0.1147], ["Si", 0.0, 0.1667, 0.1147], ["C", 0.1667, 0.6667, 0.129], ["C", 0.3333, 0.0, 0.129], ["C", 0.1667, 0.1667, 0.129], ["C", 0.3333, 0.5, 0.129], ["C", 0.5, 0.8333, 0.129], ["C", 0.5, 0.3333, 0.129], ["C", 0.6667, 0.6667, 0.129], ["C", 0.8333, 0.0, 0.129], ["C", 0.6667, 0.1667, 0.129], ["C", 0.8333, 0.5, 0.129], ["C", 0.0, 0.8333, 0.129], ["C", 0.0, 0.3333, 0.129], ["Si", 0.1667, 0.6667, 0.172], ["Si", 0.3333, 0.0, 0.172], ["Si", 0.1667, 0.1667, 0.172], ["Si", 0.3333, 0.5, 0.172], ["Si", 0.5, 0.8333, 0.172], ["Si", 0.5, 0.3333, 0.172], ["Si", 0.6667, 0.6667, 0.172], ["Si", 0.8333, 0.0, 0.172], ["Si", 0.6667, 0.1667, 0.172], ["Si", 0.8333, 0.5, 0.172], ["Si", 0.0, 0.8333, 0.172], ["Si", 0.0, 0.3333, 0.172], ["C", 1.0, 0.5, 0.1862], ["C", 0.1667, 0.8333, 0.1862], ["C", 0.0, 0.0, 0.1862], ["C", 0.1667, 0.3333, 0.1862], ["C", 0.3333, 0.6667, 0.1862], ["C", 0.3333, 0.1667, 0.1862], ["C", 0.5, 0.5, 0.1862], ["C", 0.6667, 0.8333, 0.1862], ["C", 0.5, 1.0, 0.1862], ["C", 0.6667, 0.3333, 0.1862], ["C", 0.8333, 0.6667, 0.1862], ["C", 0.8333, 0.1667, 0.1862], ["Si", 1.0, 0.5, 0.2293], ["Si", 0.1667, 0.8333, 0.2293], ["Si", 0.0, 0.0, 0.2293], ["Si", 0.1667, 0.3333, 0.2293], ["Si", 0.3333, 0.6667, 0.2293], ["Si", 0.3333, 0.1667, 0.2293], ["Si", 0.5, 0.5, 0.2293], ["Si", 0.6667, 0.8333, 0.2293], ["Si", 0.5, 1.0, 0.2293], ["Si", 0.6667, 0.3333, 0.2293], ["Si", 0.8333, 0.6667, 0.2293], ["Si", 0.8333, 0.1667, 0.2293], ["C", 0.1667, 0.6667, 0.2437], ["C", 0.3333, 0.0, 0.2437], ["C", 0.1667, 0.1667, 0.2437], ["C", 0.3333, 0.5, 0.2437], ["C", 0.5, 0.8333, 0.2437], ["C", 0.5, 0.3333, 0.2437], ["C", 0.6667, 0.6667, 0.2437], ["C", 0.8333, 0.0, 0.2437], ["C", 0.6667, 0.1667, 0.2437], ["C", 0.8333, 0.5, 0.2437], ["C", 0.0, 0.8333, 0.2437], ["C", 0.0, 0.3333, 0.2437], ["H", 0.1667, 0.6667, 0.268], ["H", 0.3333, 0.0, 0.268], ["H", 0.1667, 0.1667, 0.268], ["H", 0.3333, 0.5, 0.268], ["H", 0.5, 0.8333, 0.268], ["H", 0.5, 0.3333, 0.268], ["H", 0.6667, 0.6667, 0.268], ["H", 0.8333, 0.0, 0.268], ["H", 0.6667, 0.1667, 0.268], ["H", 0.8333, 0.5, 0.268], ["H", 0.0, 0.8333, 0.268], ["H", 0.0, 0.3333, 0.268], ["O", 0.1659, 0.3152, 0.6622], ["O", 0.0366, 0.714, 0.7147], ["O", 0.0897, 0.5891, 0.849], ["Al", 0.4648, 0.8026, 0.9021], ["O", 0.537, 0.5532, 0.8632], ["O", 0.8, 0.6608, 0.9613], ["O", 0.4663, 0.1917, 0.7088], ["O", 0.482, 0.6564, 0.9161], ["Al", 0.2059, 0.1712, 0.9403], ["O", 0.2954, 0.0599, 0.8048], ["Al", 0.3253, 0.5006, 0.9373], ["O", 0.6451, 0.9623, 0.9097], ["Al", 0.6518, 0.6698, 0.9358], ["O", 0.8104, 0.1458, 0.9626], ["Al", 0.3254, 0.1988, 0.7351], ["O", 0.0057, 0.5356, 0.9626], ["Al", 0.3261, 0.1419, 0.8433], ["O", 0.0226, 0.6849, 0.9144], ["O", 0.6466, 0.506, 0.9134], ["Al", 0.9262, 0.9438, 0.7389], ["O", 0.6582, 0.8155, 0.6628], ["O", 0.8533, 0.2194, 0.7561], ["O", 0.193, 0.8265, 0.9643], ["O", 0.6712, 0.4845, 0.7027], ["O", 0.1716, 0.8627, 0.6622], ["O", 0.3001, 0.6355, 0.9631], ["Al", 0.2033, 0.3837, 0.826], ["O", 0.9756, 0.1188, 0.7151], ["O", 0.8888, 0.6978, 0.8587], ["O", 0.0146, 0.8702, 0.7648], ["O", 0.8166, 0.9547, 0.7675], ["O", 0.3242, 0.3396, 0.9137], ["Al", 0.9792, 0.6788, 0.7611], ["Al", 0.6009, 0.9809, 0.8392], ["Al", 0.1285, 0.1571, 0.6872], ["O", 0.3661, 0.8472, 0.8066], ["O", 0.8582, 0.8162, 0.7096], ["O", 0.1558, 0.6855, 0.7614], ["Al", 0.71, 0.6253, 0.845], ["O", 0.3324, 0.8361, 0.9174], ["Zr", 0.503, 0.8368, 0.695], ["O", 0.8138, 0.5142, 0.7577], ["O", 0.8279, 0.1533, 0.6635], ["O", 0.7668, 0.0005, 0.8527], ["Al", 0.7004, 0.0446, 0.7625], ["Al", 0.4431, 0.0298, 0.7963], ["O", 0.3512, 0.9028, 0.7118], ["Al", 0.1189, 0.0205, 0.79], ["Zr", 0.194, 0.6512, 0.8051], ["Al", 0.6486, 0.3081, 0.8449], ["O", 0.998, 0.6527, 0.8029], ["O", 0.0688, 0.2965, 0.8556], ["Al", 0.0177, 0.8356, 0.6876], ["Al", 0.8075, 0.4461, 0.6835], ["O", 0.5368, 0.6554, 0.7067], ["O", 0.4872, 0.4772, 0.6608], ["Al", 0.9101, 0.561, 0.8363], ["Zr", 0.0193, 0.8604, 0.8947], ["Al", 0.5025, 0.3349, 0.6815], ["Zr", 0.0232, 0.4292, 0.881], ["O", 0.3379, 0.1453, 0.9631], ["Zr", 0.8183, 0.4924, 0.9337], ["Zr", 0.0609, 0.2872, 0.7546], ["Al", 0.0717, 0.1213, 0.8534], ["Al", 0.4851, 0.411, 0.8914], ["O", 0.1648, 0.1589, 0.7617], ["O", 0.674, 0.7464, 0.8239], ["O", 0.3517, 0.1714, 0.6592], ["O", 0.8335, 0.3737, 0.8514], ["O", 0.1791, 0.0316, 0.7073], ["O", 0.8603, 0.3645, 0.9093], ["O", 0.3289, 0.5686, 0.8276], ["O", 0.5483, 0.1169, 0.8327], ["O", 0.1834, 0.5276, 0.9136], ["Al", 0.8206, 0.1599, 0.7034], ["O", 0.0382, 0.0407, 0.9608], ["O", 0.8401, 0.6793, 0.6621], ["O", 0.6624, 0.8366, 0.9624], ["O", 0.2024, 0.333, 0.9616], ["O", 0.4701, 0.305, 0.7598], ["O", 0.3092, 0.3096, 0.7067], ["O", 0.7037, 0.4774, 0.8268], ["O", 0.3434, 0.6595, 0.6614], ["O", 0.1263, 0.4125, 0.7932], ["O", 0.4975, 0.5319, 0.9621], ["O", 0.0206, 0.0011, 0.6619], ["Zr", 0.6549, 0.3288, 0.7446], ["O", 0.6562, 0.9767, 0.8018], ["Al", 0.6985, 0.6742, 0.6903], ["Al", 0.6596, 0.9971, 0.9487], ["O", 0.6536, 0.3407, 0.6583], ["O", 0.983, 0.0494, 0.8889], ["O", 0.6693, 0.9976, 0.7206], ["O", 0.9658, 0.4969, 0.6621], ["O", 0.2505, 0.2516, 0.8335], ["Al", 0.3417, 0.0239, 0.6855], ["Al", 0.795, 0.9318, 0.8098], ["Al", 0.208, 0.7351, 0.7237], ["O", 0.4895, 0.8166, 0.8614], ["O", 0.7921, 0.8035, 0.9073], ["O", 0.4783, 0.986, 0.6619], ["O", 0.4847, 0.2718, 0.866], ["O", 0.7835, 0.3058, 0.7082], ["O", 0.9894, 0.0233, 0.8172], ["Al", 0.1682, 0.6679, 0.9379], ["O", 0.3308, 0.6724, 0.7187], ["O", 0.5699, 0.1112, 0.7669], ["Zr", 0.3188, 0.5035, 0.6947], ["O", 0.2027, 0.0129, 0.9188], ["Al", 0.4971, 0.6718, 0.8429], ["Al", 0.7929, 0.9569, 0.8904], ["Al", 0.3216, 0.9745, 0.9418], ["O", 0.6853, 0.3444, 0.9632], ["O", 0.4998, 0.0027, 0.9624], ["O", 0.1628, 0.0087, 0.8602], ["O", 0.1339, 0.416, 0.7212]]}, "definitions": "The barrier for holes is the channel's valence edge less the insulator's, and that for electrons is the insulator's conduction edge less the channel's. By our own rule, the glass's valence edge passes over one filled level for every 20 anions, which in oxides usually puts it 0.2 to 0.7 eV under the highest, and with nitrogen can put it further. Its conduction edge passes over up to as many empty levels that are spread over fewer than ten atoms.", "notes_on_the_results": {"known_limit": "Against 12 measured cases on GaN and SiC, ten of this method's conduction edges were within about 0.8 eV, as often high as low. MgO's was about 3 eV too low, and that of an oxide of Al and Ti 1.5 eV too high. So a change in the barrier for electrons between insulators was no better than predicting none. "}, "run_times": ["r²SCAN and HSE06 on the channel's crystal (8 atoms): 8 s on 16 vCPUs (Intel Xeon).", "melt, quench and vibrations of the glass with PET-MAD, 6 runs (117 atoms): 1,742 to 2,036 s each on 4 vCPUs (AMD EPYC).", "r²SCAN relaxation of the glass in the DFT code, 6 runs (117 atoms): 76 to 155 s each on 16 vCPUs (AMD EPYC).", "levels of the glass in the DFT code, once with HSE06 and twice with dielectric-dependent PBE0, 6 runs (117 atoms): 183 to 351 s each on 16 vCPUs (AMD EPYC, Intel Xeon).", "melt and quench of the insulator on the channel with PET-MAD, 10 runs (284 atoms): 899 to 1,147 s each on 16 vCPUs (AMD EPYC, Intel Xeon).", "r²SCAN relaxation of the stack in the DFT code, 10 runs (380 atoms): 129 to 370 s each on 16 vCPUs (AMD EPYC, Intel Xeon)."]}